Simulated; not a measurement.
{"formula": "Fe9Co7", "space_group": "Pm-3m", "property": "magnetic moments under pressure", "method": {"name": "r²SCAN, from cells of slightly less and more volume with the shape and atoms relaxed, at 0 K", "program": "dft", "known_error": "In our tests of r²SCAN on three strongly magnetic metals, the net moment's fall with pressure was within 12% of the measured one in two of them, but three times too small in YFe₂, and in 29 crystals whose d ln m/d ln V was 1 or more, another meta-GGA found no magnetic order in half, and typically differed by a factor of two in the rest."}, "notes": ["The remaining notes are on the crystal's structure and ground state.", "r²SCAN can give a metal moments that are too large, or that the real one lacks, and can choose the wrong order."], "structure": {"cell": {"a": 5.677}, "sites": [["Fe", "1a", 0, 0, 0], ["Fe", "8g", 0.2504, 0.2504, 0.2504], ["Co", "1b", 0.5, 0.5, 0.5], ["Co", "3c", 0, 0.5, 0.5], ["Co", "3d", 0.5, 0, 0]], "relaxed_in": "r²SCAN", "starting_structure": "a calculated one from the Materials Project"}, "values": {"log_moment_slope_with_log_volume": 0.33, "hydrostatic_bulk_modulus_GPa": 203}, "ground_state": {"method": "r²SCAN", "program": "dft", "energy_above_hull_meV_per_atom": 0, "magnetic_order": "ferromagnetic"}, "notes_on_the_results": {"notes": ["With 2% less and more volume (steps of 0.02 in ln V), and the shape and atoms relaxed, in the same magnetic order, the pressure changes by +4.25 and −3.87 GPa, which is a bulk modulus of 203 GPa.", "The integral of the spin density's size, which is 2.69 μB per atom, changes by −0.66% when squeezed and by +0.65% when stretched, so d ln m/d ln V is 0.33. The net moment changes by −0.132 and +0.124 μB per formula unit."]}, "run_times": {"this_property": ["r²SCAN relaxation in a fixed cell, 3 runs (16 atoms, 500 k-points, spin-polarised): from 17 s to 23 s (both of those: 2 steps) on 16 vCPUs (AMD EPYC), summing to 62 s."]}}